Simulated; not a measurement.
{"formula": "La8FeSn2", "space_group": "C2/m", "property": "magnetic ordering temperature, exchange couplings and magnons", "method": {"name": "r²SCAN linear response, with a classical Monte Carlo", "program": "The DFT code and UppASD 6.0.2"}, "notes": ["The spins are turned slightly, with all the electrons free to relax, and the energy is mapped on E = −Σ J e·e over pairs of unit vectors, so a positive J favours parallel spins.", "The model leaves out anisotropy, which can hold a collinear order against a small gain.", "The Curie–Weiss temperature is much rougher than an ordering temperature, and can have the wrong sign where couplings compete.", "A coupling's neighbours are the number of such pairs that an atom of its first site has, on average.", "An element's sites are numbered as they come in the structure.", "The values leave out spin–orbit coupling.", "The remaining notes are on the crystal's structure and ground state.", "r²SCAN can give a metal moments that are too large, or that the real one lacks, and can choose the wrong order."], "caution": "Some of these results are doubtful; see the notes after them.", "structure": {"cell": {"a": 18.837, "b": 5.654, "c": 6.846, "beta": 109.4}, "sites": [["La", "4i", 0.0843, 0, 0.7825], ["La", "4i", 0.1458, 0, 0.3584], ["La", "4i", 0.2812, 0, 0.8238], ["La", "4i", 0.4986, 0, 0.7811], ["Fe", "2a", 0, 0, 0], ["Sn", "4i", 0.3311, 0, 0.351]], "relaxed_in": "r²SCAN", "starting_structure": "a calculated one from the Alexandria database"}, "values": {"curie_temperature_K": null, "mean_field_temperature_K": null, "curie_weiss_temperature_K": 62, "model_keeps_the_order": false, "magnon_bandwidth_meV": null, "mean_spins_with_what_they_induce_μB": {"Fe": 1.44}, "chief_couplings": [{"pair": "Fe–Fe", "distance_Å": 5.65, "neighbours": 2, "J_meV": -2.93}, {"pair": "Fe–Fe", "distance_Å": 6.85, "neighbours": 2, "J_meV": 1.26}, {"pair": "Fe–Fe", "distance_Å": 8.88, "neighbours": 4, "J_meV": 1.33}, {"pair": "Fe–Fe", "distance_Å": 9.83, "neighbours": 4, "J_meV": 5.14}, {"pair": "Fe–Fe", "distance_Å": 10.04, "neighbours": 4, "J_meV": -0.76}, {"pair": "Fe–Fe", "distance_Å": 12.83, "neighbours": 4, "J_meV": -0.56}]}, "ground_state": {"method": "r²SCAN", "program": "dft", "energy_above_hull_meV_per_atom": null, "magnetic_order": "ferromagnetic", "kind_of_order_is_decided_in_this_method": false}, "notes_on_the_results": {"notes": ["In this calculation it is a metal. The moment on La3 (0.16 μB) counts as induced, and not as a spin. Induced moments are by Hirshfeld's partitioning.", "All of one atom's couplings add up to: Fe +16.1 meV. The model fades them out between 12 and 24 Å, and each sum is of the faded ones, though the chief couplings are given whole.", "Cooled in UppASD, the model ends in a spiral with a period of about 24 Å, 0.70 meV per spin below this order. That gain is 8.0% of the cooled state's energy. In that state the Fe–Fe pairs at 5.65 Å that are parallel in this order have a mean cosine of +0.45, and the Fe–Fe pairs at 8.88 Å that are parallel in this order have a mean cosine of +0.22.", "In a classical Monte Carlo (UppASD) the cooled state orders at 32 K, against 66 K in mean field. Since that state isn't the collinear order that was calculated, neither of its temperatures is given as a value. Couplings from small turns may not hold so far from the calculated order, so they suggest only that turning some spins would lower it.", "The response is on a k-mesh of 324 points, with a smearing of 0.1 eV.", "A metal's distant couplings converge slowly. In our test on 142 metals of up to 16 atoms, by the force theorem, a k-mesh 1.5 times as fine, with the couplings faded out by 36 Å, changed the mean-field temperature by a median 1%. It changed those stiffnesses and magnon speeds that we would give as values by a median 3%, and one in ten by over 14%, and it reversed the order's stability against small turns in 9 of the metals.", "The remaining notes are on the crystal's structure and ground state.", "The energy above the hull isn't given, since it didn't pass our checks.", "The magnetic order is undecided, since the lowest states are too close to rank with confidence."]}, "run_times": {"this_property": ["r²SCAN single point (11 atoms, 48 k-points, spin-polarised, light settings): 39 s on 4 vCPUs (AMD EPYC).", "r²SCAN single point with exchange couplings (11 atoms, 324 k-points, spin-polarised): 6.0 min on 60 vCPUs (Intel Xeon).", "UppASD, classical Heisenberg Monte Carlo temperature scan with the model's ground state (1 spin and 86 couplings per cell, supercells of some thousands of spins): 1.8 min on 2 vCPUs (AMD EPYC).", "Together these used 6.1 vCPU-hours."]}}